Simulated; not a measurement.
{"series": "Ions by the loss of X from SiX4, in the gas", "what_changes": "the ligand X", "about": "These values are gathered from the members' own records, and the series may have further members that aren't given here. A pair of members is compared in the methods that have both. The methods disagree on it if two put it in opposite orders, each by more than any stated margin, and it's otherwise too close to tell if one is within that margin. Signs are counted likewise. A percentage is null where the mean size is within the margin. Agreement between methods doesn't show that they're right.", "quantities": [{"quantity": "the threshold at 0 K of dissociative attachment, with the electron on what is lost, in eV", "methods_and_checks": ["A threshold is the least energy that an electron has to bring for the parts at rest, with no barrier or resonance calculated, and a negative one means that the step gives out energy. Single points in PySCF, in a triple-zeta basis with diffuse functions (quadruple zeta for CCSD(T)), on ωB97X-D3(BJ) structures, with a shared spin–orbit shift and, unless the value is vertical, zero-point energy. A member may never have been made. Each ion has the lowest form that any start reached. Other isomers weren't searched for, and may lie lower. Thresholds of attachment aren't checked against measurements."], "members": [{"member": "e⁻ + SiH4 → SiH3 + H⁻ (X = H)", "ωB97M-V": 3.16, "PBE0-D3(BJ)": 3.12, "r²SCAN-D4": 3.03, "B2GP-PLYP-D3(BJ)": 3.31, "CCSD(T)": 3.17}, {"member": "e⁻ + SiMe4 → SiMe3 + CH3⁻ (X = Me)", "ωB97M-V": 3.97, "PBE0-D3(BJ)": 3.86, "r²SCAN-D4": 3.75, "B2GP-PLYP-D3(BJ)": 3.9, "CCSD(T)": 3.88}, {"member": "e⁻ + SiEt4 → SiEt3 + C2H5⁻ (X = Et)", "ωB97M-V": 4.09, "PBE0-D3(BJ)": 3.97, "r²SCAN-D4": 3.84, "B2GP-PLYP-D3(BJ)": 4.02, "CCSD(T)": 4.01}, {"member": "e⁻ + Si(iPr)4 → Si(iPr)3 + iPr⁻ (X = iPr, isopropyl)", "ωB97M-V": 3.87, "PBE0-D3(BJ)": 3.68, "r²SCAN-D4": 3.49, "B2GP-PLYP-D3(BJ)": 3.77}, {"member": "e⁻ + Si(CF3)4 → Si(CF3)3 + CF3⁻ (X = CF3, trifluoromethyl)", "ωB97M-V": 1.81, "PBE0-D3(BJ)": 1.81, "r²SCAN-D4": 1.74, "B2GP-PLYP-D3(BJ)": 1.8}, {"member": "e⁻ + Si(vinyl)4 → Si(vinyl)3 + C2H3⁻ (X = vinyl, vinyl)", "ωB97M-V": 3.46, "PBE0-D3(BJ)": 3.35, "r²SCAN-D4": 3.16, "B2GP-PLYP-D3(BJ)": 3.51, "CCSD(T)": 3.46}, {"member": "e⁻ + Si5H12 → Si(SiH3)3 + SiH3⁻ (X = SiH3, silyl)", "ωB97M-V": 1.71, "PBE0-D3(BJ)": 1.74, "r²SCAN-D4": 1.63, "B2GP-PLYP-D3(BJ)": 1.86, "CCSD(T)": 1.75}, {"member": "e⁻ + SiF4 → SiF3 + F⁻ (X = F)", "ωB97M-V": 3.68, "PBE0-D3(BJ)": 3.52, "r²SCAN-D4": 3.56, "B2GP-PLYP-D3(BJ)": 3.59, "CCSD(T)": 3.75}, {"member": "e⁻ + SiCl4 → SiCl3 + Cl⁻ (X = Cl)", "ωB97M-V": 1.15, "PBE0-D3(BJ)": 1.03, "r²SCAN-D4": 0.96, "B2GP-PLYP-D3(BJ)": 1.08, "CCSD(T)": 1.16}, {"member": "e⁻ + SiBr4 → SiBr3 + Br⁻ (X = Br)", "ωB97M-V": 0.52, "PBE0-D3(BJ)": 0.42, "r²SCAN-D4": 0.32, "B2GP-PLYP-D3(BJ)": 0.48, "CCSD(T)": 0.48}, {"member": "e⁻ + SiI4 → SiI3 + I⁻ (X = I)", "ωB97M-V": -0.15, "PBE0-D3(BJ)": -0.19, "r²SCAN-D4": -0.35, "B2GP-PLYP-D3(BJ)": -0.12, "CCSD(T)": -0.21}, {"member": "e⁻ + Si(NCO)4 → Si(NCO)3 + NCO⁻ (X = NCO, isocyanato)", "ωB97M-V": 1.89, "PBE0-D3(BJ)": 1.77, "r²SCAN-D4": 1.72, "B2GP-PLYP-D3(BJ)": 1.83, "CCSD(T)": 1.8}, {"member": "e⁻ + Si(NH2)4 → Si(NH2)3 + NH2⁻ (X = NH2, amido)", "ωB97M-V": 4.25, "PBE0-D3(BJ)": 4.1, "r²SCAN-D4": 4.0, "B2GP-PLYP-D3(BJ)": 4.15, "CCSD(T)": 4.16}, {"member": "e⁻ + Si(NMe2)4 → Si(NMe2)3 + NMe2⁻ (X = NMe2, dimethylamido)", "ωB97M-V": 3.85, "PBE0-D3(BJ)": 3.59, "r²SCAN-D4": 3.4, "B2GP-PLYP-D3(BJ)": 3.74}, {"member": "e⁻ + Si(OH)4 → Si(OH)3 + OH⁻ (X = OH, hydroxo)", "ωB97M-V": 4.2, "PBE0-D3(BJ)": 4.04, "r²SCAN-D4": 3.99, "B2GP-PLYP-D3(BJ)": 4.08, "CCSD(T)": 4.14}, {"member": "e⁻ + Si(OMe)4 → Si(OMe)3 + OCH3⁻ (X = OMe, methoxo)", "ωB97M-V": 3.89, "PBE0-D3(BJ)": 3.64, "r²SCAN-D4": 3.57, "B2GP-PLYP-D3(BJ)": 3.81, "CCSD(T)": 3.88}, {"member": "e⁻ + Si(OEt)4 → Si(OEt)3 + OEt⁻ (X = OEt, ethoxo)", "ωB97M-V": 3.82, "PBE0-D3(BJ)": 3.55, "r²SCAN-D4": 3.45, "B2GP-PLYP-D3(BJ)": 3.71}, {"member": "e⁻ + Si(SH)4 → Si(SH)3 + SH⁻ (X = SH, sulfanyl)", "ωB97M-V": 1.48, "PBE0-D3(BJ)": 1.41, "r²SCAN-D4": 1.29, "B2GP-PLYP-D3(BJ)": 1.45, "CCSD(T)": 1.45}], "agreement": {"margin": 0.05, "all methods": {"on_each_member's_sign": {"agree": 18, "disagree": 0}, "on_each_pair's_order": {"agree": 139, "disagree": 4, "too_close_to_tell": 10}}, "PBE0-D3(BJ) against ωB97M-V": {"on_each_member's_sign": {"agree": 18, "disagree": 0}, "on_each_pair's_order": {"agree": 144, "disagree": 0, "too_close_to_tell": 9}, "mean_difference": -0.124, "mean_absolute_difference_as_percent_of_the_mean_size": 4.5, "mean_absolute_difference_in_changes_between_members_as_percent_of_their_mean_size": 6.1}, "r²SCAN-D4 against ωB97M-V": {"on_each_member's_sign": {"agree": 18, "disagree": 0}, "on_each_pair's_order": {"agree": 142, "disagree": 3, "too_close_to_tell": 8}, "mean_difference": -0.228, "mean_absolute_difference_as_percent_of_the_mean_size": 8.0, "mean_absolute_difference_in_changes_between_members_as_percent_of_their_mean_size": 7.6}, "B2GP-PLYP-D3(BJ) against ωB97M-V": {"on_each_member's_sign": {"agree": 18, "disagree": 0}, "on_each_pair's_order": {"agree": 144, "disagree": 1, "too_close_to_tell": 8}, "mean_difference": -0.0378, "mean_absolute_difference_as_percent_of_the_mean_size": 2.8, "mean_absolute_difference_in_changes_between_members_as_percent_of_their_mean_size": 5.6}, "CCSD(T) against ωB97M-V": {"on_each_member's_sign": {"agree": 14, "disagree": 0}, "on_each_pair's_order": {"agree": 88, "disagree": 0, "too_close_to_tell": 3}, "mean_difference": -0.03, "mean_absolute_difference_as_percent_of_the_mean_size": 1.8, "mean_absolute_difference_in_changes_between_members_as_percent_of_their_mean_size": 3.5}}}, {"quantity": "the threshold at 0 K of dissociative ionisation, in eV", "methods_and_checks": ["A threshold is the least energy that an electron has to bring for the parts at rest, with no barrier or resonance calculated, and a negative one means that the step gives out energy. Single points in PySCF, in a triple-zeta basis with diffuse functions (quadruple zeta for CCSD(T)), on ωB97X-D3(BJ) structures, with a shared spin–orbit shift and, unless the value is vertical, zero-point energy. A member may never have been made. Each ion has the lowest form that any start reached. Other isomers weren't searched for, and may lie lower. The check that follows covers only the members that are marked as within it. On 16 measured thresholds of dissociative ionisation (of halomethanes, three hydrides and three carbonyls), ωB97M-V is off by a mean of 0.25 eV (2.1%), which passes the limit of 3% that was set beforehand, as do its trends."], "members": [{"member": "e⁻ + SiH4 → SiH3⁺ + H + 2 e⁻ (X = H)", "ωB97M-V": 11.89, "PBE0-D3(BJ)": 11.93, "r²SCAN-D4": 12.05, "B2GP-PLYP-D3(BJ)": 11.83, "CCSD(T)": 11.99}, {"member": "e⁻ + SiMe4 → SiMe3⁺ + CH3 + 2 e⁻ (X = Me)", "ωB97M-V": 10.07, "PBE0-D3(BJ)": 10.03, "r²SCAN-D4": 9.92, "B2GP-PLYP-D3(BJ)": 10.01, "CCSD(T)": 10.19}, {"member": "e⁻ + SiEt4 → SiEt3⁺ + C2H5 + 2 e⁻ (X = Et)", "ωB97M-V": 9.69, "PBE0-D3(BJ)": 9.59, "r²SCAN-D4": 9.47, "B2GP-PLYP-D3(BJ)": 9.64, "CCSD(T)": 9.83}, {"member": "e⁻ + Si(iPr)4 → Si(iPr)3⁺ + iPr + 2 e⁻ (X = iPr, isopropyl)", "ωB97M-V": 9.3, "PBE0-D3(BJ)": 9.14, "r²SCAN-D4": 9.02, "B2GP-PLYP-D3(BJ)": 9.29}, {"member": "e⁻ + Si(CF3)4 → Si(CF3)3⁺ (rearranged) + CF3 + 2 e⁻ (X = CF3, trifluoromethyl)", "note": "Si(CF3)3⁺ has 1 stretched or broken C–F bond (2.62 Å), 1 stretched or broken F–C bond (2.60 Å) and 2 new Si–F contacts at a bonding distance (1.58 Å). So this value isn't comparable with an intact ion's.", "ωB97M-V": 9.88, "PBE0-D3(BJ)": 10.01, "r²SCAN-D4": 9.79, "B2GP-PLYP-D3(BJ)": 9.76}, {"member": "e⁻ + Si(vinyl)4 → Si(vinyl)3⁺ + C2H3 + 2 e⁻ (X = vinyl, vinyl)", "ωB97M-V": 10.08, "PBE0-D3(BJ)": 9.99, "r²SCAN-D4": 9.85, "B2GP-PLYP-D3(BJ)": 10.03, "CCSD(T)": 10.2}, {"member": "e⁻ + Si5H12 → Si(SiH3)3⁺ + SiH3 + 2 e⁻ (X = SiH3, silyl)", "ωB97M-V": 10.29, "PBE0-D3(BJ)": 10.36, "r²SCAN-D4": 10.3, "B2GP-PLYP-D3(BJ)": 10.28, "CCSD(T)": 10.38}, {"member": "e⁻ + SiF4 → SiF3⁺ + F + 2 e⁻ (X = F)", "ωB97M-V": 16.02, "PBE0-D3(BJ)": 15.98, "r²SCAN-D4": 16.09, "B2GP-PLYP-D3(BJ)": 16.06, "CCSD(T)": 16.17}, {"member": "e⁻ + SiCl4 → SiCl3⁺ + Cl + 2 e⁻ (X = Cl)", "ωB97M-V": 12.49, "PBE0-D3(BJ)": 12.5, "r²SCAN-D4": 12.51, "B2GP-PLYP-D3(BJ)": 12.43, "CCSD(T)": 12.52}, {"member": "e⁻ + SiBr4 → SiBr3⁺ + Br + 2 e⁻ (X = Br)", "ωB97M-V": 11.29, "PBE0-D3(BJ)": 11.36, "r²SCAN-D4": 11.36, "B2GP-PLYP-D3(BJ)": 11.28, "CCSD(T)": 11.32}, {"member": "e⁻ + SiI4 → SiI3⁺ + I + 2 e⁻ (X = I)", "ωB97M-V": 10.0, "PBE0-D3(BJ)": 10.07, "r²SCAN-D4": 9.96, "B2GP-PLYP-D3(BJ)": 9.96, "CCSD(T)": 9.93}, {"member": "e⁻ + Si(NCO)4 → Si(NCO)3⁺ + NCO + 2 e⁻ (X = NCO, isocyanato)", "ωB97M-V": 12.47, "PBE0-D3(BJ)": 12.53, "r²SCAN-D4": 12.47, "B2GP-PLYP-D3(BJ)": 12.65, "CCSD(T)": 12.62}, {"member": "e⁻ + Si(NH2)4 → Si(NH2)3⁺ + NH2 + 2 e⁻ (X = NH2, amido)", "ωB97M-V": 10.15, "PBE0-D3(BJ)": 10.06, "r²SCAN-D4": 10.0, "B2GP-PLYP-D3(BJ)": 10.1, "CCSD(T)": 10.23}, {"member": "e⁻ + Si(NMe2)4 → Si(NMe2)3⁺ + NMe2 + 2 e⁻ (X = NMe2, dimethylamido)", "ωB97M-V": 9.09, "PBE0-D3(BJ)": 8.97, "r²SCAN-D4": 8.82, "B2GP-PLYP-D3(BJ)": 9.0}, {"member": "e⁻ + Si(OH)4 → Si(OH)3⁺ + OH + 2 e⁻ (X = OH, hydroxo)", "ωB97M-V": 12.5, "PBE0-D3(BJ)": 12.43, "r²SCAN-D4": 12.46, "B2GP-PLYP-D3(BJ)": 12.5, "CCSD(T)": 12.63}, {"member": "e⁻ + Si(OMe)4 → Si(OMe)3⁺ + OCH3 + 2 e⁻ (X = OMe, methoxo)", "ωB97M-V": 11.3, "PBE0-D3(BJ)": 11.18, "r²SCAN-D4": 11.17, "B2GP-PLYP-D3(BJ)": 11.29, "CCSD(T)": 11.45}, {"member": "e⁻ + Si(OEt)4 → Si(OEt)3⁺ + OEt + 2 e⁻ (X = OEt, ethoxo)", "note": "OEt keeps 1 imaginary mode, of up to 64i cm⁻¹, which pushing the atoms that way didn't remove.", "ωB97M-V": 11.04, "PBE0-D3(BJ)": 10.89, "r²SCAN-D4": 10.86, "B2GP-PLYP-D3(BJ)": 11.03}, {"member": "e⁻ + Si(SH)4 → Si(SH)3⁺ + SH + 2 e⁻ (X = SH, sulfanyl)", "ωB97M-V": 10.33, "PBE0-D3(BJ)": 10.36, "r²SCAN-D4": 10.27, "B2GP-PLYP-D3(BJ)": 10.27, "CCSD(T)": 10.36}], "agreement": {"margin": 0.05, "all methods": {"on_each_member's_sign": {"agree": 18, "disagree": 0}, "on_each_pair's_order": {"agree": 139, "disagree": 3, "too_close_to_tell": 11}}, "PBE0-D3(BJ) against ωB97M-V": {"on_each_member's_sign": {"agree": 18, "disagree": 0}, "on_each_pair's_order": {"agree": 140, "disagree": 1, "too_close_to_tell": 12}, "mean_difference": -0.0278, "mean_absolute_difference_as_percent_of_the_mean_size": 0.7, "mean_absolute_difference_in_changes_between_members_as_percent_of_their_mean_size": 6.0}, "r²SCAN-D4 against ωB97M-V": {"on_each_member's_sign": {"agree": 18, "disagree": 0}, "on_each_pair's_order": {"agree": 144, "disagree": 1, "too_close_to_tell": 8}, "mean_difference": -0.0839, "mean_absolute_difference_as_percent_of_the_mean_size": 1.1, "mean_absolute_difference_in_changes_between_members_as_percent_of_their_mean_size": 8.6}, "B2GP-PLYP-D3(BJ) against ωB97M-V": {"on_each_member's_sign": {"agree": 18, "disagree": 0}, "on_each_pair's_order": {"agree": 146, "disagree": 0, "too_close_to_tell": 7}, "mean_difference": -0.0261, "mean_absolute_difference_as_percent_of_the_mean_size": 0.5, "mean_absolute_difference_in_changes_between_members_as_percent_of_their_mean_size": 3.6}, "CCSD(T) against ωB97M-V": {"on_each_member's_sign": {"agree": 14, "disagree": 0}, "on_each_pair's_order": {"agree": 83, "disagree": 0, "too_close_to_tell": 8}, "mean_difference": 0.0893, "mean_absolute_difference_as_percent_of_the_mean_size": 0.9, "mean_absolute_difference_in_changes_between_members_as_percent_of_their_mean_size": 4.0}}}, {"quantity": "the threshold at 0 K of dissociative attachment, with the electron on what remains, in eV", "methods_and_checks": ["A threshold is the least energy that an electron has to bring for the parts at rest, with no barrier or resonance calculated, and a negative one means that the step gives out energy. Single points in PySCF, in a triple-zeta basis with diffuse functions (quadruple zeta for CCSD(T)), on ωB97X-D3(BJ) structures, with a shared spin–orbit shift and, unless the value is vertical, zero-point energy. A member may never have been made. Each ion has the lowest form that any start reached. Other isomers weren't searched for, and may lie lower. Thresholds of attachment aren't checked against measurements."], "members": [{"member": "e⁻ + SiH4 → SiH3⁻ + H (X = H)", "ωB97M-V": 2.47, "PBE0-D3(BJ)": 2.39, "r²SCAN-D4": 2.44, "B2GP-PLYP-D3(BJ)": 2.57, "CCSD(T)": 2.52}, {"member": "e⁻ + SiMe4 → SiMe3⁻ + CH3 (X = Me)", "ωB97M-V": 3.1, "PBE0-D3(BJ)": 3.07, "r²SCAN-D4": 2.94, "B2GP-PLYP-D3(BJ)": 3.08, "CCSD(T)": 3.02}, {"member": "e⁻ + SiEt4 → SiEt3⁻ + C2H5 (X = Et)", "ωB97M-V": 2.78, "PBE0-D3(BJ)": 2.73, "r²SCAN-D4": 2.56, "B2GP-PLYP-D3(BJ)": 2.78, "CCSD(T)": 2.73}, {"member": "e⁻ + Si(iPr)4 → Si(iPr)3⁻ + iPr (X = iPr, isopropyl)", "ωB97M-V": 2.43, "PBE0-D3(BJ)": 2.36, "r²SCAN-D4": 2.16, "B2GP-PLYP-D3(BJ)": 2.45}, {"member": "e⁻ + Si(CF3)4 → Si(CF3)3⁻ + CF3 (X = CF3, trifluoromethyl)", "ωB97M-V": -0.06, "PBE0-D3(BJ)": -0.07, "r²SCAN-D4": -0.12, "B2GP-PLYP-D3(BJ)": -0.1}, {"member": "e⁻ + Si(vinyl)4 → Si(vinyl)3⁻ + C2H3 (X = vinyl, vinyl)", "ωB97M-V": 2.81, "PBE0-D3(BJ)": 2.7, "r²SCAN-D4": 2.49, "B2GP-PLYP-D3(BJ)": 2.84, "CCSD(T)": 2.77}, {"member": "e⁻ + Si5H12 → Si(SiH3)3⁻ + SiH3 (X = SiH3, silyl)", "ωB97M-V": 0.62, "PBE0-D3(BJ)": 0.66, "r²SCAN-D4": 0.53, "B2GP-PLYP-D3(BJ)": 0.74, "CCSD(T)": 0.67}, {"member": "e⁻ + SiF4 → SiF3⁻ + F (X = F)", "ωB97M-V": 4.47, "PBE0-D3(BJ)": 4.45, "r²SCAN-D4": 4.68, "B2GP-PLYP-D3(BJ)": 4.64, "CCSD(T)": 4.71}, {"member": "e⁻ + SiCl4 → SiCl3⁻ + Cl (X = Cl)", "ωB97M-V": 1.71, "PBE0-D3(BJ)": 1.76, "r²SCAN-D4": 1.84, "B2GP-PLYP-D3(BJ)": 1.75, "CCSD(T)": 1.77}, {"member": "e⁻ + SiBr4 → SiBr3⁻ + Br (X = Br)", "ωB97M-V": 0.54, "PBE0-D3(BJ)": 0.69, "r²SCAN-D4": 0.75, "B2GP-PLYP-D3(BJ)": 0.67, "CCSD(T)": 0.62}, {"member": "e⁻ + SiI4 → SiI3⁻ + I (X = I)", "ωB97M-V": -0.57, "PBE0-D3(BJ)": -0.35, "r²SCAN-D4": -0.39, "B2GP-PLYP-D3(BJ)": -0.37, "CCSD(T)": -0.52}, {"member": "e⁻ + Si(NCO)4 → Si(NCO)3⁻ + NCO (X = NCO, isocyanato)", "ωB97M-V": 2.43, "PBE0-D3(BJ)": 2.48, "r²SCAN-D4": 2.48, "B2GP-PLYP-D3(BJ)": 2.61, "CCSD(T)": 2.43}, {"member": "e⁻ + Si(NH2)4 → Si(NH2)3⁻ + NH2 (X = NH2, amido)", "ωB97M-V": 4.11, "PBE0-D3(BJ)": 4.04, "r²SCAN-D4": 3.98, "B2GP-PLYP-D3(BJ)": 4.13, "CCSD(T)": 4.08}, {"member": "e⁻ + Si(NMe2)4 → Si(NMe2)3⁻ + NMe2 (X = NMe2, dimethylamido)", "ωB97M-V": 3.18, "PBE0-D3(BJ)": 3.09, "r²SCAN-D4": 2.94, "B2GP-PLYP-D3(BJ)": 3.27}, {"member": "e⁻ + Si(OH)4 → Si(OH)3⁻ + OH (X = OH, hydroxo)", "ωB97M-V": 4.46, "PBE0-D3(BJ)": 4.42, "r²SCAN-D4": 4.51, "B2GP-PLYP-D3(BJ)": 4.57, "CCSD(T)": 4.57}, {"member": "e⁻ + Si(OMe)4 → Si(OMe)3⁻ + OCH3 (X = OMe, methoxo)", "ωB97M-V": 3.82, "PBE0-D3(BJ)": 3.71, "r²SCAN-D4": 3.73, "B2GP-PLYP-D3(BJ)": 4.02, "CCSD(T)": 3.99}, {"member": "e⁻ + Si(OEt)4 → Si(OEt)3⁻ + OEt (X = OEt, ethoxo)", "note": "OEt keeps 1 imaginary mode, of up to 64i cm⁻¹, which pushing the atoms that way didn't remove.", "ωB97M-V": 3.77, "PBE0-D3(BJ)": 3.67, "r²SCAN-D4": 3.67, "B2GP-PLYP-D3(BJ)": 3.97}, {"member": "e⁻ + Si(SH)4 → Si(SH)3⁻ + SH (X = SH, sulfanyl)", "ωB97M-V": 1.38, "PBE0-D3(BJ)": 1.45, "r²SCAN-D4": 1.43, "B2GP-PLYP-D3(BJ)": 1.43, "CCSD(T)": 1.37}], "agreement": {"margin": 0.05, "all methods": {"on_each_member's_sign": {"agree": 18, "disagree": 0}, "on_each_pair's_order": {"agree": 143, "disagree": 3, "too_close_to_tell": 7}}, "PBE0-D3(BJ) against ωB97M-V": {"on_each_member's_sign": {"agree": 18, "disagree": 0}, "on_each_pair's_order": {"agree": 145, "disagree": 0, "too_close_to_tell": 8}, "mean_difference": -0.0111, "mean_absolute_difference_as_percent_of_the_mean_size": 3.0, "mean_absolute_difference_in_changes_between_members_as_percent_of_their_mean_size": 5.7}, "r²SCAN-D4 against ωB97M-V": {"on_each_member's_sign": {"agree": 18, "disagree": 0}, "on_each_pair's_order": {"agree": 143, "disagree": 1, "too_close_to_tell": 9}, "mean_difference": -0.0461, "mean_absolute_difference_as_percent_of_the_mean_size": 5.8, "mean_absolute_difference_in_changes_between_members_as_percent_of_their_mean_size": 10.9}, "B2GP-PLYP-D3(BJ) against ωB97M-V": {"on_each_member's_sign": {"agree": 18, "disagree": 0}, "on_each_pair's_order": {"agree": 147, "disagree": 0, "too_close_to_tell": 6}, "mean_difference": 0.0889, "mean_absolute_difference_as_percent_of_the_mean_size": 3.8, "mean_absolute_difference_in_changes_between_members_as_percent_of_their_mean_size": 5.3}, "CCSD(T) against ωB97M-V": {"on_each_member's_sign": {"agree": 14, "disagree": 0}, "on_each_pair's_order": {"agree": 87, "disagree": 0, "too_close_to_tell": 4}, "mean_difference": 0.0429, "mean_absolute_difference_as_percent_of_the_mean_size": 2.9, "mean_absolute_difference_in_changes_between_members_as_percent_of_their_mean_size": 5.6}}}]}